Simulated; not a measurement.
{"formula": "Mg6PdGa2", "space_group": "P-62m", "property": "Bader charges", "method": {"name": "r²SCAN, with Bader's analysis of the density", "program": "our DFT code", "known_error": "In our tests on over 100 crystals, our DFT code's and VASP's mean charges of an element differed by 0.01 e in the median, and by about 0.3 e at most, in perchlorates, where our DFT code's match a calculation with all the electrons."}, "notes": ["A Bader charge is not an oxidation state: in a salt it's usually smaller, and in an alloy it also counts how the atoms share the space.", "Our own script averages the atoms' charges, and gives any maximum of the density on a bond between two like atoms of a non-metal or metalloid to those atoms.", "Electrons between the atoms, as in an electride, count as an atom's unless the density has a maximum there."], "values": {"mean_charges_e": {"Mg": 1.45, "Pd": -3.64, "Ga": -2.55}, "mean_basin_volumes_Å3": {"Mg": 7.4, "Pd": 45.0, "Ga": 41.0}}, "structure": {"cell": {"a": 7.802, "c": 3.255}, "sites": [["Mg", "3f", 0.3777, 0, 0], ["Mg", "3g", 0.7292, 0, 0.5], ["Pd", "1a", 0, 0, 0], ["Ga", "2d", "1/3", "2/3", 0.5]], "relaxed_in": "r²SCAN", "starting_structure": "a calculated one from the Alexandria database"}, "ground_state": {"method": "r²SCAN", "program": "our DFT code", "energy_above_hull_meV_per_atom": 3, "magnetic_order": "none"}, "run_times": {"this_property": ["Our DFT code, r²SCAN single point with Bader charges (9 atoms, 735 k-points): 29 s on 4 vCPUs (AMD EPYC)."]}}